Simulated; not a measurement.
{"material": "amorphous Y₀.₆Zn₀.₄O₁.₃ on InAs", "family": "amorphous insulators on silicon, germanium and other cubic channels", "design": {"channel": "InAs", "host": "Y", "guest": "Zn", "share": 0.4, "nitrogen": 0}, "what": "one periodic stack of amorphous Y₀.₆Zn₀.₄O₁.₃ and InAs(001), with two interfaces", "formula": "In48Y42Zn28As40O103", "method": "A stack is periodic, with two abrupt interfaces on InAs(001), and has no native oxide, interlayer, hydrogen or fixed charge. Both of the channel's faces end in In. The insulator has just enough extra anions to take the electrons of the faces' cut bonds. The insulator was melted and quenched between the faces by the learned potential PET-MAD, with every mass set to 25 u, under restraints that keep the channel whole, its back bonds free of anions, the anions apart and the film unpolarised. Then r²SCAN relaxed it for up to about eight steps at one k-point, with the channel's inner planes held, and lined up the two sides by the potentials at their atoms. The insulator's edges are medians over 6 cells of the glass alone, which PET-MAD quenched and r²SCAN relaxed. They are from PBE0 with 1/ε∞ of exact exchange, in one snapshot of PET-MAD's zero-point and 300 K vibrations. The channel's edges are HSE06's at r²SCAN's lattice, with the valence edge raised as spin–orbit coupling raises r²SCAN's. The code is our DFT code, but for the channel's lattice and spin–orbit shift and the glass's ε∞, which are VASP's.", "check_against_measurements": {"summary": "This method failed its check, against internal photoemission from one group on 12 channels and photoemission from seven groups on silicon. Between channels, a change in the insulator's conduction edge over the channel's valence edge was 0.68 eV off (root mean square), where 0.5 was allowed and predicting no change gives 0.70. A change of insulator was 0.69 eV off for electrons, against 0.64, and 0.87 for holes, against 0.92. Without silica, both were about twice as far off as predicting no change. Against internal photoemission, the conduction edges of insulators other than silica lay 0.5 eV too low on silicon, on average, and 0.5 eV too high on germanium. Barriers for holes were 0.7 eV too high on average, and Al₂O₃'s and HfO₂'s on silicon 0.9 to 2.3 eV too high. Nine of the alloy channels weren't compared, SiGe among them. The channel's gap, which the barrier for electrons subtracts, is unchecked, as are the density, the permittivity and the bonds.", "properties": {}}, "caveats": ["The potential feels no long-range field, and it sets where the ions near the interface end up, and so the interface's dipole. Melting eight pairs again in r²SCAN moved their mean barriers by up to 0.7 eV, and the standard errors leave that out.", "A stack has a gap if r²SCAN gives it over 0.3 eV at its one k-point. The others are averaged in, and the mean is unsound if they are the majority.", "By our own rule, a cell is partly crystallised if its cations' strongest Bragg peak is over half a perfect crystal's. Glassy ones have 0.15 to 0.4 of it, and some lie between.", "The hybrid's gaps of these glasses can miss those of real films by about 2 eV either way. Silica's is 9.9 eV against a measured 8.9 (Afanas'ev and Stesmans, 2000)."], "this_stack": {"electron_barrier_ev": 2.068, "hole_barrier_ev": 2.462, "r2scan_gap_at_one_k_point_ev": 1.121}, "mean_of_all_stacks": {"electron_barrier_ev": 2.36, "hole_barrier_ev": 2.172, "percent_with_a_gap": 100.0}, "partly_crystallised": false, "strongest_bragg_peak_of_the_cations": 0.168, "mean_atom_of_the_channel_faces": {"bonds_to_insulator_anions": 2.188, "bonds_to_insulator_cations": 0.062, "bonds_along_the_face": 0.0, "share_with_under_four_bonds": 0.0}, "largest_force_left_ev_angstrom": 0.378, "quench_ps": 13.8, "structure_from_learned_potential": {"lattice_angstrom": [[12.219, 0.0, 0.0], [0.0, 12.219, 0.0], [0.0, 0.0, 34.441]], "sites_fractional": [["In", 0.9941, 0.9598, 0.4538], ["In", 0.3134, 0.2982, 0.4618], ["In", 0.9987, 0.4804, 0.4434], ["In", 0.2749, 0.7767, 0.4384], ["In", 0.4862, 0.0094, 0.4447], ["In", 0.7839, 0.2737, 0.444], ["In", 0.5212, 0.521, 0.4433], ["In", 0.7172, 0.7359, 0.4431], ["As", 0.1448, 0.3718, 0.4032], ["As", 0.3715, 0.1477, 0.4038], ["As", 0.1273, 0.8835, 0.3997], ["As", 0.3818, 0.6282, 0.3983], ["As", 0.639, 0.3821, 0.4008], ["As", 0.8891, 0.1204, 0.4035], ["As", 0.6231, 0.8867, 0.4009], ["As", 0.8773, 0.6294, 0.4043], ["In", 0.0077, 0.2527, 0.3578], ["In", 0.2553, 0.0145, 0.3559], ["In", 0.0004, 0.7507, 0.3554], ["In", 0.2501, 0.5001, 0.3554], ["In", 0.5059, 0.2554, 0.3564], ["In", 0.758, 0.0084, 0.3565], ["In", 0.5049, 0.7557, 0.3546], ["In", 0.7563, 0.5051, 0.3545], ["As", 0.125, 0.125, 0.3104], ["As", 0.375, 0.375, 0.3104], ["As", 0.125, 0.625, 0.3104], ["As", 0.375, 0.875, 0.3104], ["As", 0.625, 0.125, 0.3104], ["As", 0.875, 0.375, 0.3104], ["As", 0.625, 0.625, 0.3104], ["As", 0.875, 0.875, 0.3104], ["In", 0.0, 0.0, 0.2661], ["In", 0.25, 0.25, 0.2661], ["In", 0.0, 0.5, 0.2661], ["In", 0.25, 0.75, 0.2661], ["In", 0.5, 0.0, 0.2661], ["In", 0.75, 0.25, 0.2661], ["In", 0.5, 0.5, 0.2661], ["In", 0.75, 0.75, 0.2661], ["As", 0.125, 0.375, 0.2217], ["As", 0.375, 0.125, 0.2217], ["As", 0.125, 0.875, 0.2217], ["As", 0.375, 0.625, 0.2217], ["As", 0.625, 0.375, 0.2217], ["As", 0.875, 0.125, 0.2217], ["As", 0.625, 0.875, 0.2217], ["As", 0.875, 0.625, 0.2217], ["In", 0.0, 0.25, 0.1774], ["In", 0.25, 0.0, 0.1774], ["In", 0.0, 0.75, 0.1774], ["In", 0.25, 0.5, 0.1774], ["In", 0.5, 0.25, 0.1774], ["In", 0.75, 0.0, 0.1774], ["In", 0.5, 0.75, 0.1774], ["In", 0.75, 0.5, 0.1774], ["As", 0.125, 0.125, 0.133], ["As", 0.375, 0.375, 0.133], ["As", 0.125, 0.625, 0.133], ["As", 0.375, 0.875, 0.133], ["As", 0.625, 0.125, 0.133], ["As", 0.875, 0.375, 0.133], ["As", 0.625, 0.625, 0.133], ["As", 0.875, 0.875, 0.133], ["In", 0.0035, 0.9983, 0.0883], ["In", 0.2481, 0.252, 0.0863], ["In", 0.0028, 0.5042, 0.0859], ["In", 0.2505, 0.7451, 0.088], ["In", 0.4999, 0.0054, 0.0873], ["In", 0.7417, 0.2559, 0.0886], ["In", 0.5035, 0.4971, 0.089], ["In", 0.7573, 0.7427, 0.0886], ["As", 0.135, 0.3877, 0.0391], ["As", 0.38, 0.1347, 0.0403], ["As", 0.1287, 0.8743, 0.0414], ["As", 0.3721, 0.6122, 0.0453], ["As", 0.6287, 0.3835, 0.0408], ["As", 0.8715, 0.1266, 0.0454], ["As", 0.6377, 0.8764, 0.0455], ["As", 0.8791, 0.6291, 0.0385], ["In", 0.9828, 0.2701, 0.0058], ["In", 0.2824, 0.9769, 0.0014], ["In", 0.9884, 0.7769, 0.9932], ["In", 0.2762, 0.4962, 0.9859], ["In", 0.4869, 0.2822, 0.9928], ["In", 0.7753, 0.9839, 0.9996], ["In", 0.4971, 0.7521, 0.0099], ["In", 0.7674, 0.4897, 0.9906], ["O", 0.4031, 0.8734, 0.9803], ["Zn", 0.614, 0.4407, 0.6645], ["O", 0.7224, 0.2547, 0.4993], ["Y", 0.7338, 0.1446, 0.6124], ["O", 0.6199, 0.6275, 0.4747], ["O", 0.278, 0.7138, 0.8789], ["Zn", 0.0864, 0.1937, 0.838], ["Zn", 0.3917, 0.596, 0.8533], ["O", 0.0629, 0.2357, 0.64], ["O", 0.1771, 0.4502, 0.9336], ["Zn", 0.2292, 0.7307, 0.8251], ["O", 0.1957, 0.3881, 0.496], ["O", 0.0175, 0.7123, 0.9391], ["O", 0.442, 0.4101, 0.4783], ["O", 0.2433, 0.8572, 0.5596], ["Y", 0.1191, 0.2288, 0.7522], ["O", 0.9274, 0.3433, 0.4715], ["O", 0.6624, 0.7871, 0.8122], ["O", 0.07, 0.4061, 0.5662], ["Y", 0.8001, 0.9025, 0.6802], ["O", 0.3512, 0.5054, 0.7367], ["O", 0.854, 0.8253, 0.8767], ["Y", 0.4814, 0.8527, 0.8319], ["O", 0.3003, 0.1987, 0.6009], ["O", 0.6038, 0.0515, 0.6468], ["Y", 0.0511, 0.4182, 0.6682], ["Y", 0.8928, 0.0264, 0.7592], ["O", 0.7373, 0.9159, 0.7388], ["Y", 0.2734, 0.8462, 0.6198], ["Zn", 0.4967, 0.144, 0.8621], ["O", 0.4784, 0.4621, 0.8772], ["O", 0.5558, 0.3727, 0.7141], ["Y", 0.8063, 0.1731, 0.8453], ["O", 0.7637, 0.0243, 0.8129], ["Y", 0.873, 0.6567, 0.9027], ["Y", 0.5857, 0.8916, 0.609], ["O", 0.7792, 0.4622, 0.7293], ["O", 0.3909, 0.8798, 0.466], ["Y", 0.3348, 0.8448, 0.7547], ["O", 0.1613, 0.6221, 0.5657], ["Zn", 0.8203, 0.4308, 0.8508], ["O", 0.2358, 0.0095, 0.6524], ["O", 0.868, 0.7478, 0.6528], ["Zn", 0.2165, 0.0056, 0.8304], ["O", 0.5239, 0.6817, 0.9559], ["O", 0.5617, 0.1796, 0.5717], ["Y", 0.1547, 0.6231, 0.9134], ["O", 0.5071, 0.8772, 0.7686], ["O", 0.4733, 0.5053, 0.6516], ["Y", 0.9881, 0.5655, 0.567], ["O", 0.3008, 0.0044, 0.7298], ["O", 0.9488, 0.8929, 0.8017], ["O", 0.3639, 0.235, 0.5162], ["O", 0.7641, 0.6123, 0.9475], ["O", 0.729, 0.8047, 0.5756], ["O", 0.0362, 0.2064, 0.9519], ["Y", 0.6221, 0.0184, 0.7707], ["O", 0.8062, 0.5682, 0.5607], ["Y", 0.9995, 0.7529, 0.7623], ["Zn", 0.002, 0.7715, 0.6266], ["Zn", 0.3274, 0.0577, 0.9119], ["O", 0.1626, 0.7941, 0.7373], ["O", 0.2663, 0.4885, 0.8456], ["Zn", 0.7903, 0.8676, 0.8261], ["O", 0.8716, 0.3608, 0.9703], ["O", 0.8961, 0.0558, 0.8886], ["O", 0.9833, 0.3061, 0.7138], ["Y", 0.3769, 0.385, 0.6888], ["Zn", 0.8171, 0.9315, 0.9151], ["O", 0.2795, 0.6497, 0.9559], ["O", 0.9335, 0.4899, 0.6294], ["O", 0.6536, 0.8056, 0.6615], ["Y", 0.2635, 0.5501, 0.5187], ["O", 0.8305, 0.6862, 0.7488], ["O", 0.9574, 0.1833, 0.7995], ["O", 0.0093, 0.5621, 0.4984], ["Zn", 0.67, 0.7682, 0.7522], ["O", 0.5704, 0.1727, 0.9572], ["O", 0.3648, 0.1913, 0.8883], ["O", 0.685, 0.3052, 0.644], ["Y", 0.5796, 0.3702, 0.8327], ["O", 0.9052, 0.4707, 0.8048], ["Zn", 0.9727, 0.9582, 0.851], ["Y", 0.3125, 0.3664, 0.8964], ["O", 0.0403, 0.0896, 0.7219], ["O", 0.9186, 0.9263, 0.9663], ["Zn", 0.2376, 0.5487, 0.609], ["Y", 0.38, 0.8062, 0.5244], ["O", 0.602, 0.4387, 0.5615], ["O", 0.3153, 0.4484, 0.5721], ["O", 0.5125, 0.1062, 0.731], ["O", 0.129, 0.7992, 0.6558], ["O", 0.4883, 0.9182, 0.5567], ["O", 0.0465, 0.2061, 0.5394], ["Y", 0.6731, 0.6605, 0.5387], ["Zn", 0.9409, 0.696, 0.4865], ["O", 0.5822, 0.6496, 0.7268], ["O", 0.5438, 0.1084, 0.488], ["O", 0.7047, 0.9961, 0.9447], ["Zn", 0.7274, 0.7026, 0.6226], ["Y", 0.6011, 0.5639, 0.918], ["O", 0.4394, 0.2956, 0.8056], ["O", 0.7169, 0.5522, 0.6472], ["Zn", 0.4546, 0.2035, 0.61], ["Y", 0.4961, 0.6965, 0.6659], ["O", 0.2081, 0.1395, 0.8013], ["Zn", 0.0417, 0.3496, 0.511], ["Y", 0.2076, 0.6525, 0.6904], ["Y", 0.0111, 0.3629, 0.9176], ["O", 0.3795, 0.3778, 0.9602], ["O", 0.7937, 0.7573, 0.4981], ["O", 0.2923, 0.2736, 0.737], ["Y", 0.0748, 0.4891, 0.8277], ["O", 0.2361, 0.7132, 0.4923], ["Y", 0.624, 0.2107, 0.6959], ["Y", 0.8649, 0.1676, 0.5265], ["Zn", 0.6194, 0.4963, 0.7403], ["O", 0.6343, 0.219, 0.8738], ["O", 0.0949, 0.6647, 0.8102], ["O", 0.9846, 0.7672, 0.5723], ["O", 0.3163, 0.6727, 0.6342], ["O", 0.7352, 0.5593, 0.8692], ["Y", 0.1263, 0.9415, 0.7011], ["O", 0.8426, 0.0767, 0.6606], ["O", 0.6463, 0.4133, 0.9482], ["O", 0.435, 0.879, 0.6461], ["Y", 0.5498, 0.2886, 0.5178], ["Zn", 0.9564, 0.1694, 0.6798], ["Y", 0.3952, 0.77, 0.9263], ["Y", 0.4711, 0.5345, 0.5862], ["O", 0.9543, 0.8901, 0.7183], ["Y", 0.7134, 0.2651, 0.9322], ["O", 0.7984, 0.0407, 0.5667], ["O", 0.8511, 0.3122, 0.8878], ["Zn", 0.1249, 0.7748, 0.5365], ["O", 0.6311, 0.5215, 0.7972], ["O", 0.296, 0.8836, 0.818], ["O", 0.3666, 0.7232, 0.7106], ["Y", 0.4155, 0.0393, 0.6783], ["Zn", 0.6359, 0.644, 0.8343], ["O", 0.1144, 0.3176, 0.8688], ["Zn", 0.4389, 0.6299, 0.7526], ["O", 0.4924, 0.0489, 0.8182], ["Zn", 0.7963, 0.5572, 0.7784], ["Zn", 0.9987, 0.2776, 0.5896], ["Zn", 0.5176, 0.0557, 0.5375], ["O", 0.0343, 0.5817, 0.7016], ["Zn", 0.5519, 0.0269, 0.9368], ["Y", 0.7607, 0.4291, 0.5984], ["O", 0.0164, 0.8305, 0.496], ["Y", 0.0437, 0.0463, 0.9311], ["O", 0.5154, 0.699, 0.8724], ["O", 0.2173, 0.0088, 0.9455], ["O", 0.8414, 0.2714, 0.5821], ["O", 0.2192, 0.4736, 0.6604], ["Zn", 0.1893, 0.1456, 0.6332], ["Y", 0.3786, 0.144, 0.7734], ["Y", 0.8553, 0.5933, 0.6885], ["O", 0.4446, 0.2197, 0.6649], ["O", 0.5619, 0.6882, 0.6], ["O", 0.8942, 0.0164, 0.4954], ["O", 0.7435, 0.3165, 0.813], ["O", 0.1335, 0.3827, 0.7828], ["Y", 0.2332, 0.2899, 0.5539], ["O", 0.3859, 0.6911, 0.8019], ["O", 0.7572, 0.1662, 0.741], ["Y", 0.3072, 0.4092, 0.7857], ["O", 0.997, 0.531, 0.8867], ["Y", 0.8638, 0.883, 0.5413], ["Y", 0.8497, 0.3199, 0.7603], ["O", 0.1054, 0.0381, 0.8672], ["O", 0.4222, 0.6342, 0.5345], ["O", 0.453, 0.9537, 0.9007]]}, "structure_after_r2scan": {"lattice_angstrom": [[12.219, 0.0, 0.0], [0.0, 12.219, 0.0], [0.0, 0.0, 34.441]], "sites_fractional": [["In", 0.9662, 0.9728, 0.4655], ["In", 0.3016, 0.2828, 0.4583], ["In", 0.0072, 0.4776, 0.4407], ["In", 0.2587, 0.7777, 0.4396], ["In", 0.4881, 0.9949, 0.4494], ["In", 0.7728, 0.2834, 0.4425], ["In", 0.5021, 0.5126, 0.4397], ["In", 0.7185, 0.72, 0.4425], ["As", 0.1478, 0.3659, 0.4002], ["As", 0.3758, 0.1329, 0.4048], ["As", 0.1105, 0.8937, 0.4047], ["As", 0.3697, 0.6324, 0.3978], ["As", 0.6301, 0.3832, 0.3974], ["As", 0.8814, 0.1219, 0.4067], ["As", 0.6242, 0.8777, 0.4029], ["As", 0.8808, 0.6251, 0.4021], ["In", 0.0031, 0.2481, 0.3582], ["In", 0.2496, 0.0074, 0.3581], ["In", 0.0035, 0.7553, 0.3567], ["In", 0.2493, 0.5001, 0.3541], ["In", 0.5014, 0.2493, 0.3563], ["In", 0.7558, 0.0045, 0.3583], ["In", 0.5033, 0.7544, 0.3554], ["In", 0.7558, 0.5048, 0.3539], ["As", 0.125, 0.125, 0.3104], ["As", 0.375, 0.375, 0.3104], ["As", 0.125, 0.625, 0.3104], ["As", 0.375, 0.875, 0.3104], ["As", 0.625, 0.125, 0.3104], ["As", 0.875, 0.375, 0.3104], ["As", 0.625, 0.625, 0.3104], ["As", 0.875, 0.875, 0.3104], ["In", 0.0, 0.0, 0.2661], ["In", 0.25, 0.25, 0.2661], ["In", 0.0, 0.5, 0.2661], ["In", 0.25, 0.75, 0.2661], ["In", 0.5, 0.0, 0.2661], ["In", 0.75, 0.25, 0.2661], ["In", 0.5, 0.5, 0.2661], ["In", 0.75, 0.75, 0.2661], ["As", 0.125, 0.375, 0.2217], ["As", 0.375, 0.125, 0.2217], ["As", 0.125, 0.875, 0.2217], ["As", 0.375, 0.625, 0.2217], ["As", 0.625, 0.375, 0.2217], ["As", 0.875, 0.125, 0.2217], ["As", 0.625, 0.875, 0.2217], ["As", 0.875, 0.625, 0.2217], ["In", 0.0, 0.25, 0.1774], ["In", 0.25, 0.0, 0.1774], ["In", 0.0, 0.75, 0.1774], ["In", 0.25, 0.5, 0.1774], ["In", 0.5, 0.25, 0.1774], ["In", 0.75, 0.0, 0.1774], ["In", 0.5, 0.75, 0.1774], ["In", 0.75, 0.5, 0.1774], ["As", 0.125, 0.125, 0.133], ["As", 0.375, 0.375, 0.133], ["As", 0.125, 0.625, 0.133], ["As", 0.375, 0.875, 0.133], ["As", 0.625, 0.125, 0.133], ["As", 0.875, 0.375, 0.133], ["As", 0.625, 0.625, 0.133], ["As", 0.875, 0.875, 0.133], ["In", 0.005, 0.9954, 0.0877], ["In", 0.2516, 0.2473, 0.0865], ["In", 0.0025, 0.503, 0.0864], ["In", 0.251, 0.7437, 0.0876], ["In", 0.4974, 0.0053, 0.0862], ["In", 0.7405, 0.2557, 0.0884], ["In", 0.5012, 0.4989, 0.0881], ["In", 0.7541, 0.7446, 0.0887], ["As", 0.1322, 0.3803, 0.0408], ["As", 0.3773, 0.1306, 0.0377], ["As", 0.1226, 0.8648, 0.0398], ["As", 0.3621, 0.6052, 0.0437], ["As", 0.6158, 0.3709, 0.0404], ["As", 0.8665, 0.1208, 0.046], ["As", 0.6286, 0.8686, 0.0437], ["As", 0.8735, 0.6253, 0.0403], ["In", 0.9817, 0.2612, 0.0066], ["In", 0.2758, 0.9694, 0.9996], ["In", 0.9735, 0.769, 0.9925], ["In", 0.2529, 0.4833, 0.9839], ["In", 0.4747, 0.2765, 0.9845], ["In", 0.7639, 0.9826, 0.9996], ["In", 0.4911, 0.7388, 0.0069], ["In", 0.7643, 0.475, 0.997], ["O", 0.4099, 0.8737, 0.9757], ["Zn", 0.5891, 0.4151, 0.662], ["O", 0.6986, 0.2633, 0.4956], ["Y", 0.7048, 0.1085, 0.6163], ["O", 0.6123, 0.6095, 0.4698], ["O", 0.2472, 0.6819, 0.879], ["Zn", 0.0631, 0.1684, 0.8374], ["Zn", 0.3612, 0.5665, 0.8518], ["O", 0.0267, 0.1854, 0.6312], ["O", 0.1493, 0.4318, 0.9322], ["Zn", 0.2004, 0.6997, 0.8251], ["O", 0.1739, 0.3526, 0.493], ["O", 0.9808, 0.6923, 0.9395], ["O", 0.4267, 0.3977, 0.4743], ["O", 0.2258, 0.8288, 0.5619], ["Y", 0.0856, 0.2007, 0.7503], ["O", 0.9162, 0.3528, 0.4643], ["O", 0.6307, 0.7587, 0.8144], ["O", 0.0482, 0.3388, 0.5579], ["Y", 0.7784, 0.8586, 0.6833], ["O", 0.3001, 0.4868, 0.7313], ["O", 0.8171, 0.8048, 0.8799], ["Y", 0.4498, 0.8303, 0.8333], ["O", 0.2813, 0.1603, 0.5963], ["O", 0.557, 0.0373, 0.6442], ["Y", 0.0267, 0.371, 0.6604], ["Y", 0.861, 0.9992, 0.759], ["O", 0.7043, 0.8859, 0.7403], ["Y", 0.2479, 0.8132, 0.622], ["Zn", 0.4603, 0.1177, 0.8602], ["O", 0.4488, 0.4332, 0.8749], ["O", 0.5228, 0.3536, 0.7129], ["Y", 0.7829, 0.1502, 0.843], ["O", 0.7325, 0.9995, 0.8134], ["Y", 0.8347, 0.6312, 0.9044], ["Y", 0.5628, 0.8589, 0.6061], ["O", 0.7476, 0.4323, 0.7284], ["O", 0.382, 0.8698, 0.4679], ["Y", 0.3031, 0.8166, 0.7552], ["O", 0.1396, 0.5856, 0.5656], ["Zn", 0.7849, 0.4031, 0.8509], ["O", 0.207, 0.9791, 0.652], ["O", 0.8466, 0.7093, 0.6529], ["Zn", 0.1878, 0.9787, 0.8293], ["O", 0.496, 0.6523, 0.9549], ["O", 0.5448, 0.1756, 0.5707], ["Y", 0.1187, 0.603, 0.9139], ["O", 0.4792, 0.8496, 0.7685], ["O", 0.4496, 0.4806, 0.649], ["Y", 0.976, 0.5102, 0.5617], ["O", 0.269, 0.9752, 0.7298], ["O", 0.9152, 0.8687, 0.8039], ["O", 0.3576, 0.215, 0.5118], ["O", 0.73, 0.5712, 0.9495], ["O", 0.7027, 0.7425, 0.5723], ["O", 0.018, 0.1896, 0.9524], ["Y", 0.5929, 0.9981, 0.7706], ["O", 0.8033, 0.505, 0.5506], ["Y", 0.9706, 0.73, 0.7659], ["Zn", 0.9791, 0.7302, 0.6248], ["Zn", 0.3009, 0.0291, 0.9074], ["O", 0.1322, 0.761, 0.7381], ["O", 0.2369, 0.4575, 0.8425], ["Zn", 0.7556, 0.8441, 0.8284], ["O", 0.879, 0.3658, 0.9747], ["O", 0.8717, 0.0385, 0.8886], ["O", 0.952, 0.2714, 0.7089], ["Y", 0.3469, 0.3599, 0.6853], ["Zn", 0.7903, 0.9201, 0.9163], ["O", 0.244, 0.6391, 0.957], ["O", 0.9128, 0.4409, 0.6203], ["O", 0.6316, 0.7756, 0.6598], ["Y", 0.2338, 0.534, 0.5145], ["O", 0.8223, 0.6473, 0.7455], ["O", 0.9265, 0.1573, 0.7973], ["O", 0.0279, 0.5555, 0.4951], ["Zn", 0.6104, 0.7524, 0.7548], ["O", 0.5134, 0.1366, 0.9518], ["O", 0.3264, 0.1668, 0.8844], ["O", 0.661, 0.276, 0.6445], ["Y", 0.5481, 0.3431, 0.8298], ["O", 0.8732, 0.4434, 0.8055], ["Zn", 0.9432, 0.9333, 0.8527], ["Y", 0.2787, 0.3427, 0.8936], ["O", 0.0098, 0.0583, 0.7211], ["O", 0.9003, 0.916, 0.9661], ["Zn", 0.2163, 0.5158, 0.6082], ["Y", 0.3636, 0.7855, 0.5253], ["O", 0.5856, 0.4365, 0.5569], ["O", 0.2989, 0.4251, 0.5684], ["O", 0.4798, 0.0791, 0.7302], ["O", 0.0996, 0.7677, 0.6566], ["O", 0.4678, 0.9028, 0.5556], ["O", 0.9594, 0.1468, 0.5204], ["Y", 0.6724, 0.6015, 0.5316], ["Zn", 0.9505, 0.6881, 0.4868], ["O", 0.5476, 0.6247, 0.7273], ["O", 0.5681, 0.0829, 0.4924], ["O", 0.6846, 0.0035, 0.9455], ["Zn", 0.7029, 0.6681, 0.6227], ["Y", 0.5686, 0.5161, 0.9214], ["O", 0.4073, 0.2734, 0.8014], ["O", 0.6995, 0.5178, 0.6427], ["Zn", 0.437, 0.171, 0.6105], ["Y", 0.4662, 0.6738, 0.6656], ["O", 0.1753, 0.1116, 0.7998], ["Zn", 0.0151, 0.2885, 0.5015], ["Y", 0.18, 0.6143, 0.6913], ["Y", 0.976, 0.3428, 0.9177], ["O", 0.3595, 0.3741, 0.956], ["O", 0.7945, 0.7137, 0.4974], ["O", 0.2578, 0.2488, 0.7351], ["Y", 0.0427, 0.4597, 0.8282], ["O", 0.2166, 0.7044, 0.4917], ["Y", 0.5859, 0.1907, 0.6965], ["Y", 0.7739, 0.1159, 0.5223], ["Zn", 0.5907, 0.4735, 0.7401], ["O", 0.6005, 0.188, 0.8689], ["O", 0.0638, 0.6358, 0.8122], ["O", 0.9609, 0.7306, 0.5705], ["O", 0.2845, 0.6382, 0.6364], ["O", 0.6979, 0.5287, 0.8719], ["Y", 0.0977, 0.9095, 0.7012], ["O", 0.8142, 0.0307, 0.6613], ["O", 0.6029, 0.355, 0.9474], ["O", 0.4097, 0.8526, 0.6463], ["Y", 0.5293, 0.2841, 0.5165], ["Zn", 0.9309, 0.1293, 0.6763], ["Y", 0.369, 0.7416, 0.9238], ["Y", 0.4474, 0.5226, 0.5838], ["O", 0.9271, 0.8609, 0.7214], ["Y", 0.6684, 0.204, 0.9267], ["O", 0.7256, 0.9855, 0.5696], ["O", 0.815, 0.2842, 0.8891], ["Zn", 0.1031, 0.7583, 0.5392], ["O", 0.6063, 0.4977, 0.7971], ["O", 0.2658, 0.8539, 0.8187], ["O", 0.3358, 0.7027, 0.7097], ["Y", 0.3851, 0.0114, 0.677], ["Zn", 0.6017, 0.6157, 0.8369], ["O", 0.0793, 0.2947, 0.8682], ["Zn", 0.4002, 0.6008, 0.7498], ["O", 0.4569, 0.0233, 0.8159], ["Zn", 0.7681, 0.5318, 0.7775], ["Zn", 0.9619, 0.2131, 0.5767], ["Zn", 0.5122, 0.0411, 0.5412], ["O", 0.0128, 0.5304, 0.6928], ["Zn", 0.5054, 0.9816, 0.946], ["Y", 0.7441, 0.3894, 0.5954], ["O", 0.0006, 0.8328, 0.501], ["Y", 0.0239, 0.0303, 0.9307], ["O", 0.4787, 0.6732, 0.8721], ["O", 0.197, 0.9878, 0.9456], ["O", 0.8026, 0.2202, 0.5784], ["O", 0.1953, 0.4259, 0.6548], ["Zn", 0.1646, 0.1107, 0.6271], ["Y", 0.3446, 0.1187, 0.7711], ["Y", 0.8371, 0.555, 0.6881], ["O", 0.4101, 0.1974, 0.6646], ["O", 0.5105, 0.6792, 0.6022], ["O", 0.8185, 0.9638, 0.4933], ["O", 0.7143, 0.2907, 0.8113], ["O", 0.0982, 0.354, 0.7819], ["Y", 0.2294, 0.2721, 0.5515], ["O", 0.3516, 0.6592, 0.8001], ["O", 0.7211, 0.1399, 0.7412], ["Y", 0.2713, 0.3848, 0.7818], ["O", 0.9626, 0.5107, 0.8875], ["Y", 0.8289, 0.8424, 0.5428], ["Y", 0.8202, 0.2919, 0.7582], ["O", 0.0793, 0.0121, 0.8672], ["O", 0.393, 0.6105, 0.5309], ["O", 0.4196, 0.919, 0.8963]]}, "definitions": "The barrier for holes is the channel's valence edge less the insulator's, and that for electrons is the insulator's conduction edge less the channel's. By our own rule, the glass's valence edge passes over one filled level for every 20 anions, which in oxides usually puts it 0.2 to 0.7 eV under the highest, and with nitrogen can put it further. Its conduction edge passes over up to as many empty levels that are spread over fewer than ten atoms.", "run_times": ["r²SCAN and HSE06 on the channel's crystal in our DFT code (8 atoms): 52 s on 16 vCPUs (AMD EPYC).", "melt, quench and vibrations of the glass with PET-MAD, 6 runs (108 atoms): 1,004 to 2,085 s each on 4 vCPUs (AMD EPYC, Intel Xeon).", "r²SCAN relaxation of the glass in our DFT code, 6 runs (108 atoms): 96 to 757 s each on 16 vCPUs (AMD EPYC, Intel Xeon).", "levels of the glass in our DFT code, once with HSE06 and twice with dielectric-dependent PBE0, 6 runs (108 atoms): 250 to 491 s each on 16 vCPUs (AMD EPYC, Intel Xeon).", "melt and quench of the insulator on the channel with PET-MAD, 10 runs (261 atoms): 808 to 1,830 s each on 16 vCPUs (AMD EPYC, Intel Xeon).", "r²SCAN relaxation of the stack in our DFT code, 10 runs (261 atoms): 241 to 1,150 s each on 16 vCPUs (AMD EPYC, Intel Xeon)."]}